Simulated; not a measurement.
{"formula": "Li2LaIO6", "space_group": "R-3", "property": "refractive index and optical absorption", "method": {"name": "r²SCAN by independent particles, moved to HSE06's gap, without excitons, local fields, phonons or spin–orbit coupling", "program": "dft", "known_error": "In our tests on 54 crystals with direct gaps over 1.2 eV, it missed the refractive index measured below the gap by 3% on average, while Abbe numbers were about a quarter too high, and absorption near the edge was often only half the measured."}, "notes": ["If p, d or f levels of I form a band edge, spin–orbit coupling mixes them, which can brighten a weak or forbidden transition, though not one that parity forbids. r²SCAN misplaces the f levels of La, so the transitions from or to them are unreliable.", "Coordinates of k are in the reciprocal axes of the conventional cell.", "The remaining notes are on the crystal's structure and ground state.", "The gap in r²SCAN is typically 20 to 30% too narrow, by our tests."], "structure": {"cell": {"a": 5.167, "c": 16.291}, "sites": [["Li", "6c", 0, 0, 0.1924], ["La", "3a", 0, 0, 0], ["I", "3b", 0, 0, 0.5], ["O", "18f", 0.0093, 0.3035, 0.5657]], "relaxed_in": "r²SCAN", "starting_structure": "a calculated one from the Alexandria database"}, "values": {"refractive_index_at_long_wavelengths": 1.82, "electronic_permittivity": 3.33, "refractive_index_at_589_nm": 1.85, "refractive_index_at_589_nm_by_polarisation": {"across c": 1.83, "along c": 1.89}, "birefringence_at_long_wavelengths": 0.052, "birefringence_at_589_nm": 0.056, "abbe_number": 45, "onset_of_direct_absorption_at_1_per_μm_eV": 5.17, "onset_above_band_gap_eV": 0.26, "onset_of_direct_absorption_at_10_per_μm_eV": 5.97, "direct_absorption_at_589_nm_per_μm": 0, "efficiency_of_an_ideal_solar_cell_0.5_μm_thick_by_direct_absorption_percent": 0.0}, "ground_state": {"method": "r²SCAN", "program": "dft", "energy_above_hull_meV_per_atom": 0, "magnetic_order": "none"}, "notes_on_the_results": {"notes": ["Every transition is moved up by 1.18 eV, which makes the least direct gap 5.06 eV, as in HSE06. The band gap in HSE06 is 4.90 eV, and without phonons nothing is absorbed between the two.", "The transition across r²SCAN's least direct gap, at the zone-boundary point k = (0, 0.5, 1), is forbidden or nearly so: its Kane energy 2|p|²/m is under 0.01 eV. No transition at that point up to 3.0 eV higher has a mean Kane energy of 1 eV.", "The polarisations' onsets lie close together: their spread, from where one reaches 1 per μm to where all do, is 0.01 eV.", "Up to 12 eV, the mean ε₂, smoothed by 0.1 eV, has peaks of 2.1 at 6.3 eV, 2.2 at 7.1 eV, 4.2 at 9.5 eV and 6.1 at 10.8 eV.", "The onsets share the error of HSE06's gap. In our tests on crystals other than halides to which it gave 4 to 6 eV, HSE06 missed 14 measured band gaps by 0.4 eV on average, nearly always too narrow, and 28 edges of absorption by as much, either way."]}, "run_times": {"this_property": ["HSE06 single point with band energies (10 atoms, 50 k-points, bands at 3 k-points): 7 s on 16 vCPUs (AMD EPYC).", "r²SCAN single point with independent-particle optics (10 atoms, 196 k-points, 76 bands, k·p interpolation between the k-points): 50 s on 4 vCPUs (Intel Xeon).", "r²SCAN single point with independent-particle optics (10 atoms, 196 k-points, 1 k-point for the optics, 30 empty bands): 9 s on 4 vCPUs (Intel Xeon).", "Together these used 5.8 vCPU-minutes."]}}